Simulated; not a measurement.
{"formula": "AgTiVO5", "space_group": "C2/c", "property": "Seebeck coefficient against doping and temperature", "of": {"carriers": "electrons"}, "method": {"name": "Boltzmann equation at a constant relaxation time, on r²SCAN's bands with spin–orbit coupling", "program": "The DFT code and BoltzTraP2 26.3.1", "known_error": "In our only tests with gaps over 1 eV in r²SCAN, on three oxides and TiCoSb, whose gaps reach 2.2 eV, it fell short of all 14 measured coefficients, typically by a third."}, "notes": ["BoltzTraP2 interpolated the bands from 132 k-points that symmetry leaves distinct, and misses further points near the edges by about 1 meV.", "Each mass is that of one parabolic band with as many electrons and the same conductivity or Seebeck coefficient.", "The values without an axis are for grains of all orientations side by side. In so low a symmetry the axes are the conductivity's principal ones, which are found anew at each doping and temperature.", "While one sign of carrier conducts, the coefficient depends on how the relaxation time changes with energy, and not on its length. The second set of values has scattering in proportion to the density of states, which in doped crystals missed measurements by more, nearly always falling short, and sometimes had the wrong sign.", "Doping only moves the Fermi level in the static crystal's bands, which is crude at 10²¹ per cm³. Phonon drag and polarons are left out, and whether the crystal can be so doped or so heated isn't calculated.", "The remaining notes are on the crystal's structure and ground state.", "r²SCAN puts Cu's and Ag's filled d levels too high, so such a compound's gap is typically 0.8 to 1.5 eV too narrow, and can close."], "caution": "Some of these results are doubtful; see the notes after them.", "values": {"net_doping_per_cm3": [1e+18, 1e+19, 1e+20, 1e+21], "seebeck_coefficient_microvolt_per_K": {"300 K": [-522, -327, -160, -60], "600 K": [-646, -449, -261, -108], "900 K": [-713, -516, -321, -145]}, "seebeck_coefficient_with_scattering_by_density_of_states_microvolt_per_K": {"300 K": [-446, -252, -83, -9], "600 K": [-551, -354, -167, -29], "900 K": [-620, -422, -229, -61]}, "seebeck_coefficient_by_axis_microvolt_per_K": {"best conducting": {"300 K": [-521, -326, -159, -71], "600 K": [-654, -456, -269, -123], "900 K": [-723, -526, -331, -154]}, "second": {"300 K": [-523, -328, -161, -44], "600 K": [-636, -438, -248, -80], "900 K": [-691, -494, -298, -115]}, "third": {"300 K": [-523, -328, -162, -47], "600 K": [-641, -444, -254, -96], "900 K": [-711, -514, -319, -150]}}, "conductivity_over_relaxation_time_1e18_per_ohm_m_s": {"300 K": [0.026, 0.26, 2.5, 19], "600 K": [0.022, 0.22, 2.1, 16], "900 K": [0.017, 0.16, 1.6, 13]}, "conductivity_over_relaxation_time_by_axis_1e18_per_ohm_m_s": {"best conducting": {"300 K": [0.042, 0.42, 3.9, 32], "600 K": [0.035, 0.35, 3.4, 29], "900 K": [0.028, 0.28, 2.7, 23]}, "second": {"300 K": [0.022, 0.21, 2.0, 15], "600 K": [0.017, 0.17, 1.7, 12], "900 K": [0.012, 0.12, 1.2, 8.5]}, "third": {"300 K": [0.015, 0.15, 1.4, 10], "600 K": [0.012, 0.12, 1.2, 8.3], "900 K": [0.009, 0.09, 0.87, 6.7]}}, "undoped_seebeck_coefficient_microvolt_per_K": {"900 K": -720}, "undoped_seebeck_coefficient_with_scattering_by_density_of_states_microvolt_per_K": {"900 K": -859}, "undoped_seebeck_coefficient_by_axis_microvolt_per_K": {"best conducting": {"900 K": -799}, "second": {"900 K": -557}, "third": {"900 K": -724}}, "undoped_conductivity_over_relaxation_time_1e18_per_ohm_m_s": {"900 K": 0.00083}, "undoped_conductivity_over_relaxation_time_by_axis_1e18_per_ohm_m_s": {"best conducting": {"900 K": 0.0014}, "second": {"900 K": 0.00068}, "third": {"900 K": 0.00046}}, "undoped_carriers_of_each_sign_per_cm3": {"900 K": 4.4e+16}, "fermi_level_above_the_conduction_band_bottom_eV": {"300 K": [-0.09, -0.03, 0.05, 0.2], "600 K": [-0.25, -0.13, 0.0, 0.17], "900 K": [-0.45, -0.27, -0.08, 0.13]}, "conductivity_mass_in_electron_masses": {"300 K": [1.1, 1.1, 1.1, 1.5], "600 K": [1.3, 1.3, 1.4, 1.7], "900 K": [1.7, 1.7, 1.8, 2.2]}, "seebeck_mass_in_electron_masses": {"300 K": [1.2, 1.3, 1.4, 2.0], "600 K": [1.6, 1.6, 1.7, 2.0], "900 K": [1.8, 1.8, 1.9, 1.9]}, "highest_power_factor_over_relaxation_time_1e10_W_per_m_K2_s": {"300 K": 7.9, "600 K": 20, "900 K": 28}, "doping_at_that_power_factor_per_cm3": {"300 K": 4e+20, "600 K": 5e+20, "900 K": 7e+20}, "seebeck_coefficient_at_that_power_factor_microvolt_per_K": {"300 K": -93, "600 K": -144, "900 K": -172}, "with_a_coefficient_of_at_least_100_microvolt_per_K": {"highest_power_factor_over_relaxation_time_1e10_W_per_m_K2_s": {"300 K": 7.8}, "doping_at_that_power_factor_per_cm3": {"300 K": 3e+20}, "seebeck_coefficient_at_that_power_factor_microvolt_per_K": {"300 K": -101}}, "gap_of_these_bands_eV": 1.57}, "structure": {"cell": {"a": 6.849, "b": 8.91, "c": 7.201, "beta": 113.61}, "sites": [["Ag", "4e", 0, 0.3223, 0.25], ["Ti", "4a", 0, 0, 0], ["V", "4e", 0, 0.6787, 0.25], ["O", "4e", 0, 0.061, 0.25], ["O", "8f", 0.0977, 0.2067, 0.6161], ["O", "8f", 0.1994, 0.4328, 0.9123]], "relaxed_in": "r²SCAN", "starting_structure": "a calculated one from the Alexandria database"}, "ground_state": {"method": "r²SCAN", "program": "dft", "energy_above_hull_meV_per_atom": 27, "magnetic_order": "none"}, "notes_on_the_results": {"notes": ["The bands have a gap of 1.57 eV, against a gap of 1.61 eV without spin–orbit coupling.", "Within 0.3 eV of their bottom, the conduction bands have minima at the zone-boundary point k = (0, 1, 0) (one valley) and at Γ (one valley, 0.08 eV higher). Here k is in the reciprocal axes of the conventional cell. Valleys with a barrier of under 15 meV between them count as one.", "The undoped values hang on the gap, and the coefficient above all on the assumption that electrons and holes have the same relaxation time. At 900 K they hold only for a perfect crystal, since a real one's defects can outnumber so few carriers. At 900 K the coefficient can be tens of μV/K off, since the sums count no state over 18 kT from the Fermi level. At 300 and 600 K the gap is too wide for the sums to give them.", "The highest power factor is sought among the dopings of 10¹⁷ to 10²¹ per cm³ that give the coefficient the carriers' own sign, and leave the Fermi level within 0.5 eV of the gap. At 300 K its coefficient is under 100 μV/K in size, so the carriers' own conduction of heat would leave a poor thermoelectric."]}, "run_times": {"this_property": ["r²SCAN+SOC single point with band energies, 2 runs (16 atoms, 48 k-points): 31 s (bands at 72 k-points) and 50 s (bands at 96 k-points) on 16 vCPUs (Intel Xeon).", "BoltzTraP2, band interpolation and Boltzmann transport (16 atoms, 14 bands, 132 irreducible k-points): 6 s on 4 vCPUs (AMD EPYC).", "BoltzTraP2, band interpolation and search for valleys (16 atoms, 14 bands, 132 irreducible k-points): 2 s on 4 vCPUs (AMD EPYC).", "Together these used 22 vCPU-minutes."]}}